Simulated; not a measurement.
{"formula": "RbNaScF5", "space_group": "C2/c", "property": "relaxed structure and formation energy", "method": {"name": "r²SCAN", "program": "dft", "known_error": "On oxides and halides in our tests, it missed measured formation enthalpies by 0.07 eV per atom and volumes by 1% on average. Its competing phases and elements may have used any of our builds. Put on one zero, their energies agreed within 0.13 meV per atom in nine of ten, but about one magnetic run in fifty ended in another state."}, "notes": ["A learned potential took the relaxation's first steps, and DFT finished it. No distortion of lower symmetry was looked for, except any that an order of spins or orbitals brings, so the crystal may be unstable against one.", "The hull is built from a list of measured and predicted phases of these elements, in the same method. Most of those were relaxed by a learned potential and then loosely by DFT, which in a few left the potential's cell as it was.", "In our tests the cohesive energies of 22 transition metals missed by 0.4 eV per atom on average, and a compound carries its elements' errors in proportion.", "A label such as F1 counts that element's sites, in the structure's order.", "The formation energy is relative to bcc Rb, bcc Na, hcp Sc (ferromagnetic in r²SCAN, unlike the real metal; the moments lower that metal by about 40 meV per Sc atom) and F₂ molecules.", "Our list of phases has no other structure of this formula, so none was compared.", "The gap of a halide in r²SCAN is typically 25 to 35% too narrow, by our tests."], "structure": {"cell": {"a": 7.056, "b": 10.36, "c": 7.885, "beta": 108.12}, "sites": [["Rb", "4e", 0, 0.334, 0.25], ["Na", "4e", 0, 0.681, 0.25], ["Sc", "4a", 0, 0, 0], ["F", "4e", 0, 0.0535, 0.25], ["F", "8f", 0.086, 0.1806, 0.5797], ["F", "8f", 0.2128, 0.4464, 0.9369]], "relaxed_in": "r²SCAN", "before_relaxation": {"source": "a calculated one from the Alexandria database", "space_group": "C2/c", "cell": {"a": 7.158, "b": 10.512, "c": 8, "beta": 108.39}, "sites": [["Rb", "4e", 0, 0.3333, 0.25], ["Na", "4e", 0, 0.6806, 0.25], ["Sc", "4a", 0, 0, 0], ["F", "4e", 0, 0.0514, 0.25], ["F", "8f", 0.084, 0.1806, 0.5786], ["F", "8f", 0.2138, 0.4476, 0.9346]]}}, "values": {"formation_energy_eV_per_atom": -3.646, "energy_above_hull_meV_per_atom": 48, "cohesive_energy_eV_per_atom": 4.93, "band_gap_eV": 7.39, "gap_is_direct": false, "least_direct_gap_eV": 7.42, "density_g_per_cm3": 3.01, "volume_Å3_per_atom": 17.12, "magnetic_order": "none", "dimensions_of_bonding": 3, "is_polar": false, "nearest_neighbours_Å": {"Sc–F": 2.01, "Na–F": 2.18, "Rb–F": 2.81}, "neighbours": {"Rb": "9 F (7 at 2.81 to 2.95 and 2 at 3.47 Å) [2 more F at 4.07 Å]", "Na": "4 F (2 at 2.18 and 2 at 2.19 Å) [NaF₄ tetrahedron, angles 98 to 123°]", "Sc": "6 F (4 at 2.01 and 2 at 2.05 Å) [ScF₆ octahedron]", "F1": "2 Sc at 2.05 Å (149° apart) and 1 Rb at 2.91 Å", "F2": "1 Sc at 2.01 Å, 1 Na at 2.18 Å and 2 Rb at 2.81 and 2.95 Å", "F3": "1 Sc at 2.01 Å, 1 Na at 2.19 Å and 2 Rb at 2.87 and 3.47 Å"}, "shortest_distances_of_other_pairs_Å": {"Rb–Na": 3.59, "Na–Sc": 3.85, "Rb–Sc": 3.87, "Sc–Sc": 3.94}, "lowest_mixture_of_other_formulas": [{"formula": "Rb2NaScF6", "space_group": "Fm-3m", "share_of_atoms": 0.625, "formation_energy_eV_per_atom": -3.591, "structure_is_from": "the Materials Project"}, {"formula": "NaScF4", "space_group": "P3_1", "share_of_atoms": 0.375, "formation_energy_eV_per_atom": -3.865}], "energy_above_that_mixture_meV_per_atom": 48}, "notes_on_the_results": {"notes": ["Through its 4 F, Na shares corners with 4 Sc. Through its 6 F, Sc shares corners with 4 Na and 2 Sc (Sc–F–Sc 149°). That count leaves out Rb.", "No moments survive from a start with parallel spins.", "The band gap is indirect, from the zone-boundary point k = (0.5, 0.5, 0) to Γ. The least direct gap lies at Γ. Here k is in the reciprocal axes of the conventional cell."]}, "run_times": {"relaxation_and_ground_state": ["The learned potential PET-MAD, first guess at the structure, which DFT may not use (16 atoms): 11 s on 4 vCPUs (Intel Xeon).", "r²SCAN single point (16 atoms, 45 k-points, spin-polarised): 23 s on 4 vCPUs (Intel Xeon).", "r²SCAN single point (16 atoms, 180 k-points): 5 s on 16 vCPUs (AMD EPYC).", "r²SCAN relaxation (16 atoms, 45 k-points, 5 steps): 10 s on 16 vCPUs (Intel Xeon).", "r²SCAN single point with band energies (16 atoms, 45 k-points, bands at 83 k-points): 8 s on 16 vCPUs (Intel Xeon).", "r²SCAN single point with band energies (16 atoms, 45 k-points, bands at 34 k-points): 29 s on 4 vCPUs (Intel Xeon).", "Together these used 10 vCPU-minutes."]}}